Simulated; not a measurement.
{"formula": "Nb2Ni12P7", "space_group": "P-6", "property": "optical response and colour of a metal", "method": {"name": "r²SCAN", "program": "dft", "known_error": "In our tests on 21 metals, its reflectance near 633 nm missed the measured one by 4 percentage points in the median, but by 19 to 28 in copper, TiN and AuAl₂, and in an earlier test by 38 in VN."}, "notes": ["The spectrum is that of independent particles, without local fields or spin–orbit coupling. The free electrons' damping isn't calculated, but taken as 0.1 eV. The transitions between bands are smeared by 0.1 eV, and their lifetimes, which would smooth peaks and dips, are left out.", "A reflectance is a flat surface's at normal incidence, and the colour is that of its mirror reflection in daylight. They and ε are means over polarisations. The film is free-standing and has that mean ε, and the sunlight is AM1.5G. The sphere is far smaller than the wavelength, and a value for a range is a mean over photon energy.", "The lowest plasmon is taken as the first energy at which ε₁ rises through zero with an ε₂ under 2, or under 5 if that zero is sharp. The strongest peak of energy loss can lie far higher. Over 8 eV ε₁ often grazes zero, so the plasmon can be many eV wide, and another zero could have counted. Its energy hasn't been tested against measurement."], "structure": {"cell": {"a": 8.943, "c": 3.465}, "sites": [["Nb", "1a", 0, 0, 0], ["Nb", "1d", "1/3", "2/3", 0.5], ["Ni", "3j", 0.0915, 0.3865, 0], ["Ni", "3j", 0.3908, 0.2243, 0], ["Ni", "3k", 0.06, 0.7669, 0.5], ["Ni", "3k", 0.5325, 0.1165, 0.5], ["P", "1e", "2/3", "1/3", 0], ["P", "3j", 0.0903, 0.6266, 0], ["P", "3k", 0.2477, 0.0463, 0.5]], "relaxed_in": "r²SCAN", "starting_structure": "a guess, made by putting other elements into another crystal's structure, and relaxing or resizing it with learned potentials"}, "values": {"unscreened_plasma_energy_of_free_electrons_eV": 2.09, "least_unscreened_plasma_energy_over_polarisations_eV": 2.04, "polarisation_of_plasmon_and_onset": "none, as they are those of the mean ε", "lowest_plasmon_eV": 21.76, "interband_onset_eV": null, "reflectance_percent": {"450 nm": 46, "550 nm": 48, "633 nm": 52, "650 nm": 53}, "permittivity_at_633_nm": {"ε1": 0.61, "ε2": 19}, "interband_ε2": {"0.5 eV": 53, "0.75 eV": 53, "1 eV": 46, "1.25 eV": 33, "1.5 eV": 27, "2 eV": 18, "3 eV": 15, "5 eV": 7.5}, "colour_CIELAB": {"L*": 75, "a*": 3, "b*": 3, "C*": 4}, "sunlight_absorbed_by_an_opaque_piece_percent": 45, "daylight_through_a_10_nm_film_percent": 27, "width_of_hyperbolic_range_eV": 0.0, "absorption_of_a_small_sphere_in_water_um2_per_um3": {"400 to 700 nm": 14, "700 to 1350 nm": 4.7}, "mean_interband_ε2_from_800_to_2500_nm": 43}, "ground_state": {"method": "r²SCAN", "program": "dft", "energy_above_hull_meV_per_atom": 0, "magnetic_order": "none"}, "notes_on_the_results": {"notes": ["The free electrons' plasma energy is 2.09 eV (2.1 across c and 2.0 along c). The mean ε₁ first rises through zero at 0.20 eV, but with an ε₂ of 119 that is too damped to count as a plasmon. The lowest zero that is sharp, or has little loss, is the plasmon at 21.76 eV.", "Up to 8 eV, the mean ε₂ of the transitions between bands has a local peak of 8.5 at 6.6 eV. It is already over 1 at 0.3 eV, the lowest energy that is looked at, so no onset is given. A clear window, in which it stays under 1 just above the plasmon, is looked for only where the plasmon lies under 5 eV.", "At 633 nm, by axis, ε is −0.49 + 18i across c and 2.8 + 19i along c.", "The absorption of a small sphere of it in water has no strong, clear peak between 0.5 and 5 eV, but rises to 57 μm² per μm³ by 5 eV. The sphere's plasmon needs ε₁ near −3.5 and a small ε₂.", "From 1.41 eV to 2.04 eV, ε₁ is negative for one polarisation and positive for another, and that is the widest of several such stretches. But to count as hyperbolic it has to be larger in size than ε₂ in both, and no such range is 0.05 eV wide. Within that stretch it comes nearest at 1.72 eV, where ε is −2.4 + 23i across c and 5.9 + 22i along c."]}, "run_times": {"this_property": ["r²SCAN single point with independent-particle optics (21 atoms, 325 k-points, 288 bands, k·p interpolation between the k-points): 67 s on 16 vCPUs (AMD EPYC)."]}}